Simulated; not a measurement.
{"formula": "La2Au3Al4Si", "space_group": "P-4m2", "property": "orbital make-up of the electronic states", "method": {"name": "r²SCAN, with Löwdin's projections of the states", "program": "our DFT code", "known_error": "In our tests on 61 crystals, our DFT code and VASP agreed within 0.05 eV on a centre and 1 point on a share nine times in ten, but another choice of orbitals often changes a share by 10 to 60% of itself, and typically moves a centre by 0.1 eV, or by 0.3 for an early metal's d and 0.7 for a metal's p."}, "notes": ["Our DFT code projects the states on free atoms' orbitals, made orthogonal by Löwdin's method, and our own script averages over energy, so counts and shares are approximate.", "A shell's centre is the mean energy of the middle 80% of its filled states, over all its element's atoms, and its marks are the means around their 10% and 90% points. Its count includes its share of the bonds, so a formally empty shell has one too.", "Energies are from the Fermi level, and states are counted down to −12 eV, or −17 for La 5d, Al 3p and Si 3p. A shell may have gaps between its marks, so its centre is a mean and needn't be a level. Weight in a distant band can pull a mark far out, and the centre too.", "Densities of states are of both spins, and are converged to about 5%, except beside narrow peaks and in dips. Those at the Fermi level are averaged over about 0.1 eV, so beside a steep edge they take in its tail.", "The rest of the states lies in shells that aren't named, such as most elements' outer s, or in no orbital, as between the atoms. Most metals' empty p shells aren't projected on, so their neighbours' counts and shares take in part of that weight.", "The d shell of La is wide enough to take in part of the neighbours' states, so its weight in the filled states and at the Fermi level can be too high.", "The f shell of La is empty in the free atom, so its count is mixed in from other states, and its weight in the filled states and at the Fermi level depends much on the projection.", "These states are calculated without spin–orbit coupling, which would split Au 5d."], "values": {"filled_shells": {"La 5d": {"electrons_per_atom": 2.3, "centre_eV": -2.35, "lower_mark_eV": -6.8, "upper_mark_eV": -0.3}, "La 4f": {"electrons_per_atom": 0.2, "centre_eV": -1.96, "lower_mark_eV": -5.7, "upper_mark_eV": -0.2}, "Au 5d": {"electrons_per_atom": 9.5, "centre_eV": -5.54, "lower_mark_eV": -6.5, "upper_mark_eV": -4.3}, "Al 3p": {"electrons_per_atom": 2.2, "centre_eV": -3.25, "lower_mark_eV": -7.4, "upper_mark_eV": -0.6}, "Si 3p": {"electrons_per_atom": 2.9, "centre_eV": -3.55, "lower_mark_eV": -7.2, "upper_mark_eV": -1.0}}, "states_at_the_fermi_level_per_eV_per_atom": 0.35, "mean_states_per_eV_per_atom_in_ranges_from_the_fermi_level": {"−1.5 to 0 eV": 0.49, "−0.3 to 0 eV": 0.39, "0 to 0.3 eV": 0.35, "0 to 1.5 eV": 0.3}, "shares_at_the_fermi_level_percent": {"La 5d": 34, "Al 3p": 32, "Au 5d": 6, "Si 3p": 6, "La 4f": 5, "the rest": 18}, "states_at_the_fermi_level_per_eV_per_atom_of_its_element": {"La 5d": 0.6, "La 4f": 0.081, "Au 5d": 0.071, "Al 3p": 0.28, "Si 3p": 0.19}}, "structure": {"cell": {"a": 4.427, "c": 10.438}, "sites": [["La", "2g", 0, 0.5, 0.2454], ["Au", "1a", 0, 0, 0], ["Au", "2g", 0, 0.5, 0.6298], ["Al", "1c", 0.5, 0.5, 0.5], ["Al", "1d", 0, 0, 0.5], ["Al", "2g", 0, 0.5, 0.8702], ["Si", "1b", 0.5, 0.5, 0]], "relaxed_in": "r²SCAN", "starting_structure": "a calculated one from the Alexandria database"}, "ground_state": {"method": "r²SCAN", "program": "our DFT code", "energy_above_hull_meV_per_atom": 28, "magnetic_order": "none"}, "notes_on_the_results": {"notes": ["Within 1.5 eV of the Fermi level the density of states, per eV and atom and averaged over about 0.1 eV, is highest (0.66) at −0.80 eV. It stays above half of that from −2.03 to +0.23 eV, which reaches beyond those 1.5 eV. Within 1.5 eV of the Fermi level it is lowest (0.23) at +0.75 eV."]}, "run_times": {"this_property": ["Our DFT code, r²SCAN single point with density of states (10 atoms, 256 k-points, 1,575-point k-mesh for the density of states): 26 s on 16 vCPUs (AMD EPYC)."]}}